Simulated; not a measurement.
{"formula": "BaSrBiNbO6", "space_group": "P222", "property": "refractive index and optical absorption", "method": {"name": "r²SCAN by independent particles, moved to HSE06's gap, without excitons, local fields, phonons or spin–orbit coupling", "program": "dft", "known_error": "In our tests on 54 crystals with direct gaps over 1.2 eV, it missed the refractive index measured below the gap by 3% on average, while Abbe numbers were about a quarter too high, and absorption near the edge was often only half the measured."}, "notes": ["If p, d or f levels of Bi form a band edge, spin–orbit coupling mixes them, which can brighten a weak or forbidden transition, though not one that parity forbids, and can shrink the spread between polarisations.", "The onsets share the error of HSE06's gap. In our tests on 25 oxides of early transition metals to which it gave 2 to 4 eV, HSE06 missed the measured gap, mostly an edge of absorption, by 0.4 eV on average, and was usually too wide.", "Coordinates of k are in the reciprocal axes of the conventional cell.", "The remaining notes are on the crystal's structure and ground state.", "With spin–orbit coupling a gap in r²SCAN is usually too narrow, so it needn't be nearer the real one than the gap without."], "caution": "Some of these results are doubtful; see the notes after them.", "values": {"refractive_index_at_long_wavelengths": 2.22, "electronic_permittivity": 4.94, "refractive_index_at_589_nm": 2.31, "refractive_index_at_589_nm_by_polarisation": {"along a": 2.33, "along b": 2.29, "along c": 2.32}, "birefringence_at_long_wavelengths": 0.029, "birefringence_at_589_nm": 0.038, "abbe_number": 17, "onset_of_direct_absorption_at_1_per_μm_eV": 3.51, "onset_above_band_gap_eV": 0.13, "onset_of_direct_absorption_at_10_per_μm_eV": 3.78, "direct_absorption_at_589_nm_per_μm": 0, "efficiency_of_an_ideal_solar_cell_0.5_μm_thick_by_direct_absorption_percent": 1.3}, "structure": {"cell": {"a": 8.496, "b": 8.582, "c": 8.442}, "sites": [["Ba", "1a", 0, 0, 0], ["Ba", "1b", 0.5, 0, 0], ["Ba", "1d", 0, 0, 0.5], ["Ba", "1h", 0.5, 0.5, 0.5], ["Sr", "1c", 0, 0.5, 0], ["Sr", "1e", 0.5, 0.5, 0], ["Sr", "1f", 0.5, 0, 0.5], ["Sr", "1g", 0, 0.5, 0.5], ["Bi", "4u", 0.249, 0.2599, 0.2557], ["Nb", "4u", 0.2497, 0.2561, 0.7507], ["O", "4u", 0.0186, 0.2478, 0.7033], ["O", "4u", 0.2084, 0.2997, 0.9757], ["O", "4u", 0.2312, 0.4909, 0.6994], ["O", "4u", 0.2581, 0.0336, 0.7887], ["O", "4u", 0.2972, 0.216, 0.5177], ["O", "4u", 0.4777, 0.2875, 0.7896]], "relaxed_in": "r²SCAN", "starting_structure": "a calculated one from the Materials Project"}, "ground_state": {"method": "r²SCAN", "program": "dft", "energy_above_hull_meV_per_atom": 51, "magnetic_order": "none"}, "notes_on_the_results": {"notes": ["Every transition is moved up by 0.74 eV, which makes the least direct gap 3.39 eV, as in HSE06. That is also its band gap.", "The transition across r²SCAN's least direct gap, at the zone-boundary point k = (0.5, 0.5, 0.5), is weak: its Kane energy 2|p|²/m is 0.23 eV, as a mean over polarisations (0.70 along a, 0.00 along b and 0.00 along c). The first transition at that point whose mean Kane energy is 1 eV or more lies 0.11 eV higher.", "Some polarisation reaches 1 per μm at 3.49 eV, and at 3.59 eV all of them do, a spread of 0.10 eV. By axis, it is first reached at 3.53 eV along a, 3.59 eV along b and 3.49 eV along c.", "Up to 10 eV, the mean ε₂, smoothed by 0.1 eV, has peaks of 2.6 at 4.1 eV and 8.5 at 5.9 eV.", "Spin–orbit coupling, which is left out, narrows the least direct gap by 0.45 eV, and may move the onsets by as much. A solar cell's efficiency could be far from this one.", "The remaining notes are on the crystal's structure and ground state.", "The ground state's band edges weren't searched for again with spin–orbit coupling, so its gap with that may be too wide.", "Without spin–orbit coupling, a wide gap in r²SCAN of an oxide of Bi is typically within about 10% of the measured edge of absorption."]}, "run_times": {"this_property": ["HSE06 single point with band energies (40 atoms, 3×3×3 k-mesh, bands at 7 k-points): 94 s on 32 vCPUs (Intel Xeon).", "r²SCAN single point with independent-particle optics (40 atoms, 36 k-points, 355 bands, k·p interpolation between the k-points): 2.2 min on 16 vCPUs (Intel Xeon).", "r²SCAN single point with independent-particle optics (40 atoms, 36 k-points, 1 k-point for the optics, 125 empty bands): 46 s on 16 vCPUs (Intel Xeon).", "Together these used 98 vCPU-minutes."]}}